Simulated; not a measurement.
{"formula": "Y3ReB7", "space_group": "Cmcm", "property": "optical response and colour of a metal", "method": {"name": "r²SCAN", "program": "dft", "known_error": "In our tests on 21 metals, its reflectance near 633 nm missed the measured one by 4 percentage points in the median, but by 19 to 28 in copper, TiN and AuAl₂, and in an earlier test by 38 in VN."}, "notes": ["The spectrum is that of independent particles, without local fields or spin–orbit coupling. The free electrons' damping isn't calculated, but taken as 0.1 eV. The transitions between bands are smeared by 0.1 eV, and their lifetimes, which would smooth peaks and dips, are left out.", "A reflectance is a flat surface's at normal incidence, and the colour is that of its mirror reflection in daylight. They and ε are means over polarisations. The film is free-standing and has that mean ε, and the sunlight is AM1.5G. The sphere is far smaller than the wavelength, and a value for a range is a mean over photon energy.", "The lowest plasmon is taken as the first energy at which ε₁ rises through zero with an ε₂ under 2, or under 5 if that zero is sharp. The strongest peak of energy loss can lie far higher. Over 8 eV ε₁ often grazes zero, so the plasmon can be many eV wide, and another zero could have counted. Its energy hasn't been tested against measurement."], "caution": "The crystal's structure or ground state is in some doubt; see the notes after the results.", "values": {"unscreened_plasma_energy_of_free_electrons_eV": 1.82, "least_unscreened_plasma_energy_over_polarisations_eV": 1.51, "polarisation_of_plasmon_and_onset": "along a", "lowest_plasmon_eV": 18.87, "interband_onset_eV": null, "reflectance_percent": {"450 nm": 37, "550 nm": 41, "633 nm": 41, "650 nm": 41}, "permittivity_at_633_nm": {"ε1": 8.5, "ε2": 13}, "interband_ε2": {"0.5 eV": 25, "0.75 eV": 17, "1 eV": 20, "1.25 eV": 20, "1.5 eV": 15, "2 eV": 13, "3 eV": 12, "5 eV": 9.2}, "colour_CIELAB": {"L*": 70, "a*": -1, "b*": 4, "C*": 4}, "sunlight_absorbed_by_an_opaque_piece_percent": 57, "daylight_through_a_10_nm_film_percent": 33, "width_of_hyperbolic_range_eV": 0.0, "absorption_of_a_small_sphere_in_water_um2_per_um3": {"400 to 700 nm": 12, "700 to 1350 nm": 5.8}, "mean_interband_ε2_from_800_to_2500_nm": 19}, "structure": {"cell": {"a": 3.542, "b": 15.811, "c": 9.354}, "sites": [["Y", "4c", 0, 0.2413, 0.25], ["Y", "8f", 0, 0.1047, 0.5599], ["Re", "4c", 0, 0.0532, 0.25], ["B", "4c", 0, 0.4578, 0.25], ["B", "8f", 0, 0.2729, 0.5344], ["B", "8f", 0, 0.3686, 0.651], ["B", "8f", 0, 0.4792, 0.5962]], "relaxed_in": "r²SCAN", "starting_structure": "a measured one from the Crystallography Open Database"}, "ground_state": {"method": "r²SCAN", "program": "dft", "energy_above_hull_meV_per_atom": 0, "magnetic_order": "none"}, "notes_on_the_results": {"notes": ["The free electrons' plasma energy is 1.82 eV (2.3 along a, 1.5 along b and 1.6 along c). The plasmon is given for light polarised along a, where the crystal conducts best. That polarisation's ε₁ first rises through zero at 0.65 eV, but with an ε₂ of 18 that is too damped to count as a plasmon. The lowest zero that is sharp, or has little loss, is the plasmon at 18.87 eV.", "For light polarised along a, the ε₂ of the transitions between bands is already over 1 at 0.3 eV, the lowest energy that is looked at, so no onset is given. A clear window, in which it stays under 1 just above the plasmon, is looked for only where the plasmon lies under 5 eV.", "At 633 nm, depending on the polarisation, it reflects 40% along a, 39% along b and 45% along c, a contrast of 7 points by the unrounded values.", "The absorption of a small sphere of it in water has no strong, clear peak between 0.5 and 5 eV, but rises to 40 μm² per μm³ by 5 eV. The sphere's plasmon needs ε₁ near −3.5 and a small ε₂.", "From 7.00 eV to 8 eV, the highest that is looked at, ε₁ is negative for one polarisation and positive for another, and that is the widest of several such stretches. But to count as hyperbolic it has to be larger in size than ε₂ in both, and no such range is 0.05 eV wide. Within that stretch it comes nearest at 7.98 eV, where ε is −1.8 + 7.0i along a, 0.49 + 7.9i along b and 1.8 + 7.1i along c.", "The remaining notes are on the crystal's structure and ground state.", "Learned potentials relaxed some other structures of this formula and put them higher, and DFT didn't calculate them, so one may still be lower."]}, "run_times": {"this_property": ["r²SCAN single point with independent-particle optics (22 atoms, 240 k-points, 125 empty bands): 12 min on 16 vCPUs (AMD EPYC)."]}}